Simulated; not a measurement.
{"formula": "Be2Sn2As3P", "space_group": "C2", "property": "Bader charges", "method": {"name": "r²SCAN, with Bader's analysis of the density", "program": "our DFT code", "known_error": "In our tests on over 100 crystals, our DFT code's and VASP's mean charges of an element differed by 0.01 e in the median, and by about 0.3 e at most, in perchlorates, where our DFT code's match a calculation with all the electrons."}, "notes": ["A Bader charge is not an oxidation state: in a salt it's usually smaller, and in an alloy it also counts how the atoms share the space.", "Our own script averages the atoms' charges, and gives any maximum of the density on a bond between two like atoms of a non-metal or metalloid to those atoms.", "The values leave out spin–orbit coupling."], "structure": {"cell": {"a": 12.473, "b": 5.562, "c": 5.56, "beta": 116.28}, "sites": [["Be", "4c", 0.1214, 0, 0.3804], ["Sn", "4c", 0.1241, 0.4877, 0.87], ["As", "2a", 0, 0.7955, 0], ["As", "4c", 0.2499, 0.7439, 0.6951], ["P", "2b", 0, 0.1954, 0.5]], "relaxed_in": "r²SCAN", "starting_structure": "a calculated one from the Open Quantum Materials Database"}, "values": {"mean_charges_e": {"Be": 1.58, "Sn": 0.85, "As": -1.17, "P": -1.36}, "mean_basin_volumes_Å3": {"Be": 2.6, "Sn": 23.2, "As": 30.7, "P": 29.3}}, "ground_state": {"method": "r²SCAN", "program": "our DFT code", "energy_above_hull_meV_per_atom": 3, "magnetic_order": "none"}, "notes_on_the_results": {"notes": ["The remaining notes are on the crystal's structure and ground state.", "At its size, the gap in r²SCAN is typically 20 to 40% too narrow, by our tests, and can be under half the real one."]}, "run_times": {"this_property": ["Our DFT code, r²SCAN single point with Bader charges (8 atoms, 245 k-points): 29 s on 4 vCPUs (AMD EPYC)."]}}